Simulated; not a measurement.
{"formula": "Cs2CuScCl6", "space_group": "Fm-3m", "property": "refractive index and optical absorption", "method": {"name": "r²SCAN+rVV10 by independent particles, moved to HSE06's gap, without excitons, local fields, phonons or spin–orbit coupling", "program": "dft", "known_error": "In our tests on 54 crystals with direct gaps over 1.2 eV, it missed the refractive index measured below the gap by 3% on average, while Abbe numbers were about a quarter too high, and absorption near the edge was often only half the measured."}, "notes": ["The onsets share the error of HSE06's gap. In our tests on 80 compounds of Cu or Ag, HSE06 missed the measured gap by 0.35 eV on average, and was usually too narrow.", "The remaining notes are on the crystal's structure and ground state.", "r²SCAN binds monovalent Cu in halides too weakly against divalent Cu and the metal, by 0.3 to 0.5 eV for each Cu atom in our tests against measurement. So it makes the real CuCl, CuBr and CuI unstable, and halides with less Cu too stable.", "r²SCAN+rVV10 puts Cu's and Ag's filled d levels too high, so such a compound's gap is typically 1 to 2 eV too narrow, and can close."], "values": {"refractive_index_at_long_wavelengths": 1.86, "electronic_permittivity": 3.44, "refractive_index_at_589_nm": 1.9, "abbe_number": 25, "onset_of_direct_absorption_at_1_per_μm_eV": 3.81, "onset_above_band_gap_eV": 0.07, "onset_of_direct_absorption_at_10_per_μm_eV": 4.38, "direct_absorption_at_589_nm_per_μm": 0, "efficiency_of_an_ideal_solar_cell_0.5_μm_thick_by_direct_absorption_percent": 0.2}, "structure": {"cell": {"a": 10.089}, "sites": [["Cs", "8c", 0.25, 0.25, 0.25], ["Cu", "4a", 0, 0, 0], ["Sc", "4b", 0.5, 0.5, 0.5], ["Cl", "24e", 0.252, 0, 0]], "relaxed_in": "r²SCAN+rVV10", "starting_structure": "a calculated one from the Open Quantum Materials Database"}, "ground_state": {"method": "r²SCAN+rVV10", "program": "dft", "energy_above_hull_meV_per_atom": 23, "magnetic_order": "none"}, "notes_on_the_results": {"notes": ["Every transition is moved up by 1.69 eV, which makes the least direct gap 3.81 eV, as in HSE06. The band gap in HSE06 is 3.74 eV, and without phonons nothing is absorbed between the two.", "The transition across r²SCAN+rVV10's least direct gap, at L, is weak: its Kane energy 2|p|²/m is 0.06 eV, as a mean over polarisations. That is summed over the 2 transitions within about 0.03 eV of the lowest. The first transition at that point whose mean Kane energy is 1 eV or more lies 1.32 eV higher.", "Up to 11 eV, the mean ε₂, smoothed by 0.1 eV, has 5 peaks, of which the lowest in energy and the most prominent are 3.2 at 4.5 eV, 2.5 at 5.3 eV, 3.6 at 6.7 eV and 4.1 at 10.6 eV."]}, "run_times": {"this_property": ["HSE06 single point (10 atoms, 4×4×4 k-mesh): 18 s on 16 vCPUs (Intel Xeon).", "r²SCAN+rVV10 single point with independent-particle optics (10 atoms, 4×4×4 k-mesh, 97 bands, k·p interpolation between the k-points): 38 s on 4 vCPUs (Intel Xeon).", "r²SCAN+rVV10 single point with independent-particle optics (10 atoms, 4×4×4 k-mesh, 1 k-point for the optics, 24 empty bands): 19 s on 4 vCPUs (Intel Xeon).", "Together these used 8.6 vCPU-minutes."]}}